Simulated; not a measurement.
{"formula": "Tl3NiCl6", "space_group": "P2_1/c", "property": "magnetic ground state among collinear orders", "method": {"name": "r²SCAN+U+rVV10 (U = 2.4 eV on Ni)", "program": "dft", "known_error": "On oxides and halides with a U in our tests, it told rightly whether a magnet has a net moment or is an antiferromagnet in 158 of 184, missed measured ordered moments by 0.3 μB on average, and gave an order to 10 of 11 that really have none. Its competing phases and elements may have used any of our builds. Put on one zero, their energies agreed within 0.13 meV per atom in nine of ten, but about one magnetic run in fifty ended in another state."}, "notes": ["The moments are spins alone, and a site's is that within a sphere whose radius is about 0.4 of its atom's shortest bond.", "A label such as Tl1 counts that element's sites, in the structure's order.", "The values with spin–orbit coupling rest on a further run, with no atom moved and the spins started along c. All the others leave it out.", "Moments that are too large can reverse the polarisation's sign, as they do in iron."], "caution": "Some of these results are doubtful; see the notes after them.", "structure": {"cell": {"a": 7.057, "b": 7.228, "c": 12.408, "beta": 124.72}, "sites": [["Tl", "2a", 0, 0, 0], ["Tl", "4e", 0.2647, 0.0539, 0.7513], ["Ni", "2d", 0.5, 0, 0.5], ["Cl", "4e", 0.2092, 0.0026, 0.2685], ["Cl", "4e", 0.254, 0.687, 0.0299], ["Cl", "4e", 0.3418, 0.2262, 0.0285]], "relaxed_in": "r²SCAN+U+rVV10 (U = 2.4 eV on Ni)", "starting_structure": "a calculated one from the Alexandria database"}, "values": {"magnetic_order": "ferromagnetic", "kind_of_order_is_decided_in_this_method": true, "net_moment_μB_per_formula_unit": 1.12, "magnetisation_T": 0.05, "site_moments_μB": {"Tl1": -0.19, "Ni": 1.57}, "spin_polarisation_at_fermi_level_percent": -52, "with_spin_orbit": {"sizes_of_spin_moments_μB": {"Tl": {"from": 0.0, "to": 0.19}, "Ni": 1.56}, "net_spin_moment_μB_per_formula_unit": 1.13}, "without_it_on_the_same_k_points": {"sizes_of_spin_moments_μB": {"Tl": {"from": 0.0, "to": 0.19}, "Ni": 1.57}, "net_spin_moment_μB_per_formula_unit": 1.13}, "list_of_orders": [{"order": "parallel spins", "energy_meV_per_magnetic_atom": 0}, {"order": "spins opposed in none of the Ni–Ni pairs at 7.06 Å, half at 7.18 Å and none at 7.23 Å", "energy_meV_per_magnetic_atom": 42}, {"order": "spins opposed in none of the Ni–Ni pairs at 7.06 Å, 1/4 at 7.18 Å and half at 7.23 Å", "energy_meV_per_magnetic_atom": 55}, {"order": "spins opposed in none of the Ni–Ni pairs at 7.06 Å, all at 7.18 Å and none at 7.23 Å", "energy_meV_per_magnetic_atom": 73}, {"order": "spins opposed in all of the Ni–Ni pairs at 7.06 Å, half at 7.18 Å and all at 7.23 Å", "energy_meV_per_magnetic_atom": 74}]}, "ground_state": {"method": "r²SCAN+U+rVV10", "program": "dft", "energy_above_hull_meV_per_atom": 67}, "notes_on_the_results": {"notes": ["By their coarse meshes of k-points, the list's energies can be several meV off.", "The polarisation is averaged over about 0.1 eV, and is negative since it favours the minority spin.", "This is the lowest state found from ten collinear starts. The list's distances and energies, per Ni, are from rougher runs with fewer k-points, on the structure relaxed from parallel spins. With the two compared states relaxed and with the full k-points, the best other state of short period (spins opposed in none of the pairs at 7.06 Å, all at 7.18 Å and none at 7.23 Å) lies 74 meV per Ni higher. An order that turns over less often, as with two layers up and two down, or unevenly, as with one spin in four, lies closer to parallel spins, at +43 meV per Ni with the full k-points, but isn't counted as the best other state. At least one more order whose period is longer than the shortest in its direction lies closer too, and isn't counted either. The list leaves out further states, from +74 up.", "The electrons with a U may settle in several states, and this is the lowest that a search found in this cell.", "It isn't a half-metal: the minority spin has a gap of 1.91 eV, but the Fermi level lies 0.11 eV below it.", "The crystal comes out as a metal with its U, which suits insulators: a U favours moments, and an order of charges or orbitals that would open a gap can be missed."]}}